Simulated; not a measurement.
{"formula": "Cd4As2I3", "space_group": "Pa-3", "property": "the gap, split-off energies, and Rashba and valley splittings of an insulator", "method": {"name": "a study of the band edges with spin–orbit coupling, starting from the crystal as relaxed in r²SCAN+rVV10", "program": "dft", "settings": {"functional": "r2SCAN"}, "run_in": "r²SCAN with spin–orbit coupling", "as_run": ["The DFT code calculated the crystal again in r²SCAN with spin–orbit coupling, self-consistently and with no atom moved."], "in_general": "The DFT code finds the band edges self-consistently with spin–orbit coupling, on the ground state's structure. A Rashba or other linear coefficient is half the slope at which the spins' branches part, from where time reversal joins them. In r²SCAN, split-off energies lie typically 5% under the measurements in Carrier and Wei (arXiv:cond-mat/0403409). One giant Rashba splitting matches Sakano's photoemission (arXiv:1205.3005). The gaps are too narrow. The DFT code gives the levels and spins. Our own scripts take their differences and slopes, and take the crystal field out of a split-off energy by Hopfield's model."}, "notes": ["The DFT code calculated the crystal again in r²SCAN with spin–orbit coupling, self-consistently and with no atom moved.", "The crystal has an inversion, which with time reversal keeps every level twofold, so no band's spins are split."], "structure": {"cell": {"a": 13.018}, "sites": [["Cd", "8c", 0.2174, 0.2174, 0.2174], ["Cd", "24d", 0.0003, 0.244, 0.5332], ["As", "8c", 0.1029, 0.1029, 0.1029], ["As", "8c", 0.4465, 0.4465, 0.4465], ["I", "24d", 0.0619, 0.7427, 0.6879]], "relaxed_in": "r²SCAN+rVV10", "starting_structure": "a measured one from the Crystallography Open Database"}, "values": {"band_gap_with_spin–orbit_coupling_in_r²SCAN_in_eV": 1.8, "split-off_energy_of_the_valence_edge_in_r²SCAN_in_eV": null, "spin_splitting_at_the_valence_edge_in_r²SCAN_in_meV": 0, "linear_coefficient_of_the_valence_edge's_spin_splitting_in_r²SCAN_in_eV_Å": 0, "share_of_Rashba's_pattern_in_the_valence_edge's_spins_in_r²SCAN_in_%": 0, "share_of_the_valence_edge's_spins_on_one_axis_in_r²SCAN_in_%": null, "overall_share_of_the_valence_edge's_spins_on_one_axis_in_r²SCAN_in_%": null, "split-off_energy_of_the_conduction_edge_in_r²SCAN_in_eV": null, "spin_splitting_at_the_conduction_edge_in_r²SCAN_in_meV": 0, "linear_coefficient_of_the_conduction_edge's_spin_splitting_in_r²SCAN_in_eV_Å": 0, "share_of_Rashba's_pattern_in_the_conduction_edge's_spins_in_r²SCAN_in_%": 0, "share_of_the_conduction_edge's_spins_on_one_axis_in_r²SCAN_in_%": null, "overall_share_of_the_conduction_edge's_spins_on_one_axis_in_r²SCAN_in_%": null, "valley_splitting_of_the_valence_edge_in_r²SCAN_in_meV": 0}, "notes_on_the_results": {"notes": ["Band gap with the coupling: 1.80 eV, indirect, from a point near k = (0.29, 0.29, 0.29) to Γ, against 1.85 eV without it. At the conduction edge's k-point the direct gap is only 36 meV wider. Here k is in the reciprocal axes of the conventional cell.", "Without the coupling, neither edge is a threefold level that lies clear of the other bands, so no split-off energy is given."]}, "run_times": {"this_calculation": ["r²SCAN single point (72 atoms, 4 k-points): 55 s on 4 vCPUs (AMD EPYC).", "r²SCAN single point (72 atoms, 3×3×3 k-mesh): 25 s on 16 vCPUs (AMD EPYC).", "r²SCAN single point with band energies, 2 runs (72 atoms, 4 k-points): 52 s (bands at 7 k-points) and 1.7 min (bands at 25 k-points) on 16 vCPUs.", "r²SCAN+SOC single point with band energies (72 atoms, 4 k-points, with a search for the band edges over many further k-points): 2.8 min on 16 vCPUs (AMD EPYC).", "Together these used 96 vCPU-minutes."]}}